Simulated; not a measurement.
{"formula": "VCrGa", "space_group": "P3m1", "property": "magnetic ground state among collinear orders", "method": {"name": "r²SCAN", "program": "dft", "known_error": "On metals of V to Ni other than oxides and halides in our tests, it told rightly whether a magnet has a net moment or is an antiferromagnet in 82 of 96, made strong magnets' net moments 14% too large on average, and gave moments to 13 of 22 that have no magnetic order. Its competing phases and elements may have used any of our builds. Put on one zero, their energies agreed within 0.13 meV per atom in nine of ten, but about one magnetic run in fifty ended in another state."}, "notes": ["The moments are spins alone, and a site's is that within a sphere whose radius is about 0.4 of its atom's shortest bond.", "r²SCAN puts the magnetic metals Cr, Fe and Co too low in energy beside many of their compounds, so one that has been made can seem unstable, most of all where that element is among its competing phases.", "Plain r²SCAN's moments in the antiferromagnetic metals that we tested were about right where the measured ones are large, but 1 to 2 μB too high where those are about 2 μB or less. Plain r²SCAN also gives moments, small or large, to many metals that have no magnetic order."], "caution": "Some of these results are doubtful; see the notes after them.", "structure": {"cell": {"a": 4.225, "c": 2.622}, "sites": [["V", "1a", 0, 0, 0], ["Cr", "1b", "1/3", "2/3", 0.2581], ["Ga", "1c", "2/3", "1/3", 0.6135]], "relaxed_in": "r²SCAN", "starting_structure": "a calculated one from the Alexandria database"}, "values": {"magnetic_order": "antiferromagnetic", "kind_of_order_is_decided_in_this_method": true, "net_moment_μB_per_formula_unit": 0.0, "site_moments_μB": {"V": [1.38, -1.38], "Cr": [2.04, -2.04]}, "list_of_orders": [{"order": "the ground state's order (spins opposed in all of the Cr–V pairs at 2.53 Å and all of the V–V pairs at 2.62 Å)", "energy_meV_per_magnetic_atom": -91}, {"order": "Cr opposed to V (spins opposed in all of the Cr–V pairs at 2.53 Å and none of the V–V pairs at 2.62 Å) (0.7 μB on V and 0.8 μB on Cr)", "energy_meV_per_magnetic_atom": 0}, {"order": "spins opposed in 2/3 of the Cr–V pairs at 2.53 Å and all of the V–V pairs at 2.62 Å (0.5 μB on V and 1.0 μB on Cr)", "energy_meV_per_magnetic_atom": 1.1}]}, "ground_state": {"method": "r²SCAN", "program": "dft", "energy_above_hull_meV_per_atom": 94}, "notes_on_the_results": {"notes": ["By their coarse meshes of k-points, the list's energies can be several meV off.", "The crystal lies 94 meV per atom above another structure of this formula, one from Alexandria in space group I4mm.", "Spins are opposed in all of the Cr–V pairs at 2.53 Å and in all of the Cr–Cr pairs at 2.62 Å.", "This is the lowest state found from 18 collinear starts. The list's distances and energies, per V or Cr atom, are from rougher runs with fewer k-points, on one structure close to the final one. With the two compared states relaxed and with the full k-points, this state lies 63 meV per V or Cr atom below the state without moments."]}}